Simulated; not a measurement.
{"film": "Ni", "face": "Ni(111)", "precursor": "NiCp(NO)", "co_reactants": ["O2", "NH3"], "abbreviations": {"CpH": "cyclopentadiene, C5H6", "Cp": "cyclopentadienyl, C5H5"}, "about": "A calculated cycle of thermal atomic layer deposition (ALD), in growth on one face of the film itself, so it says nothing of nucleation on another material. Its values are calculated, and use a measurement only where they say so. The precursor and the process may never have been tried, and volatility wasn't calculated. * marks an adsorbed species, (g) a gas and (s) a solid. Formulas show which atoms are joined, and no multiple bonds.", "caveat": "In rev-vdW-DF2's tests of this slab with Cl, CO and an adatom, a finer k-mesh than the energies' moved an energy of adsorption by up to 0.01 eV (0.8%), a wider cell (where the site was the same) by 0.007 eV (0.4%), and more held layers by 0.01 eV (0.6%), where the percentages are of those energies' mean size. r²SCAN+rVV10 makes the clean slab a stronger magnet than rev-vdW-DF2 does (0.81 μB an atom against 0.65), and can stand apart on it: counted from CH₄ and H₂, it puts a C atom 0.48 eV higher, against at most 0.13 on the pure metals without spin.", "series": ["Thermal ALD on Ni(111) with O2 and then NH3, in which the metal's precursor changes", "Thermal ALD on Ni(111) from NiCp(NO), in which the co-reactant changes", "Thermal ALD from NiCp(NO) and O2 and then NH3, in which the film or its face changes"], "conditions": "NiCp(NO) at 10 Pa for 2 s, then O2 at 100 Pa for 10 s, then NH3 at 100 Pa for 10 s, each followed by 5 s in vacuum.", "method": {"slab": "The slab was cut from the crystal at rev-vdW-DF2's lattice (a = 3.497 Å), and is 6.1 Å thick, with its lowest 50% of atoms held. It's a magnet in rev-vdW-DF2, with up to 0.7 μB on an atom, and the learned potentials that proposed its structures take no spin.", "dft": "Plane-wave PAW DFT in our DFT code. Each adsorbed fragment and each step was calculated alone on a slab about 11 to 14 Å wide. Learned potentials proposed poses and paths, and rev-vdW-DF2 gave the structures and the adsorbates' harmonic vibrations. r²SCAN+rVV10, optB88-vdW and RPBE are single points on those. optB88-vdW is close kin to rev-vdW-DF2, so their agreement shows little. RPBE has no dispersion, and can leave a molecule unbound on those structures, which acts as a false barrier to its landing, so its kinetics means little for bulky precursors.", "network": "The steps were listed by rule: the loss of each ligand, the scissions of small fragments, chosen transfers of H and of ligands, and the ways to volatile products. A step outside that list may be faster. A metal complex or silane that any of our cycles doses is taken only in the pose in which it lands, even where a step makes it on the face. Some have a form that is lower by 0.2 to about 2 eV, so such a step can be far too slow. A larger ligand breaks down only by the one or two routes that a rough search with the learned potential PET-MAD found easiest, and takes H in one order. That choice matters: for one Ru precursor, adding other cycles' carbon fragments cut the growth 7 to 600 times, and the precursor's own deposition thousands of times.", "rates": "Harmonic transition-state theory, on the adsorbates' own modes less a saddle's lowest, with those under 50 cm⁻¹ raised to that, and ideal gases with their full entropy. There's no tunnelling, and equivalent paths count once. Diffusion and a molecule's landing in its adsorbed state are assumed to have no barrier. An atom joins or leaves a solid, with no barrier, as a bare adatom. On a flat face a lone one usually lies well above the solid, so the last ligand may leave more easily at a real step or island. A metal atom can also do so with one of the face's O, as at a kink, and in a further run with one halogen. Either can give etching, which may or may not be real. Where DFT's layers of a compound film's own elements, or of Al or Zn, gather into islands, atoms also pass straight between those and the solids, which can speed etching as well as growth, though a step's values are a lone adatom's. Other atoms first have to leave theirs.", "simulation": "Our own mean-field rate equations, with 15 sites a nm² and nothing fitted to measurements, ran from the clean face for up to 100 cycles. Residues can go on building up for thousands, so even a growth that isn't marked as still changing may later fall, or stop. By-products never return, one with a metal, Si or B but no C or H leaves no faster than its vapour pressure in that functional allows (where it isn't also a reactant, and the calculated solids and 100 Pa of O2 can make it up; RPBE's is often many powers of ten above the others', and can give false etching), and the face keeps its structure. In a cycle, residues stay on top and block the face, and a solid that their chemical potentials favour is only noted. The precursor was also run by itself, on the steps that all its cycles on this face share, and once more with its metal's carbides, nitrides, oxides and phosphides free to grow and one atomic layer of the film within reach. Any carbon of its own can also become graphite, with no barrier, in a third such run, and in no other. In those three its own O, and its N except on a nitride, are crowded as its other fragments are. No other solid has a surface of its own, so the model can miss the growth of an oxide that ends a real window. The cycles ended sooner only where they repeated exactly, or were very slow to integrate. Any others are marked as still changing if their deposit varied by over 5% plus 0.005 atoms a nm² in the last 30, unless they swing. A swing's mean can depend on the time steps. Bare foreign adatoms that are under 1e-20 a site name no solid, unless the face also holds islands of them, or bare carbon chains.", "crowding": "A fragment's binding weakens as in DFT's layers of it, or of one with the same two or more atoms other than H, and steeply beyond the densest, which a small cell can make too sharp for a large ligand. Any other, and NH3, is raised by the layer's spreading pressure times its van der Waals footprint, and if it's volatile by at most its binding. Any attraction in DFT's layers is left out, unless single atoms gather into islands. A gas with a calculated vapour pressure counts as volatile above 1e-4 Pa, a sharp switch that can itself start or stop the growth. Only this cycle's own layers lend their curves, so another cycle on this face may crowd the same fragment differently. A molecule that may lie on top of the layer takes almost no room, so one that evaporates slowly can pile up past a layer. A metal complex's saddle is raised as its reactants are, and any other by the mean of its two sides. There are no hydrogen bonds between unlike species, so NH3 and H2O are hindered too much. In 5678 of our rev-vdW-DF2 calculations of a fragment or a saddle in a layer of another, made after this rule was chosen, the mean rise was 0.52 eV, and 0.80 eV by this rule, whose mean error was 0.50 eV (77% of the rises' mean size). 40% of those layers were of O, CO, Cl or F, and 75% on pure metals. A full layer can jam, since a step's products need their whole size in it, which can give a false lack of growth. Growth can be very sensitive to those sizes: making one residue 7% smaller cut one cycle's a hundredfold, and giving fragments that differ only in H their own sizes, in place of one, moved some onsets by over 200 K, in several functionals alike. The model also assumes that H crowds only H, that bare metal atoms crowd only each other, that a co-reactant's own O, N, halogen, Si, B, Al or Zn species crowd only each other (but for O beside a halide or oxide precursor), and that all the rest crowd each other. In DFT's layers those groups do crowd each other. The assumption stands in for a real layer's defects and for reactions on top of it, so the groups' amounts can add up to more than a real face holds. One further run has a single group. Where a layer was calculated in two cells, and its lone fragment binds more strongly in the wider one than in the narrower, that gain is left out, as is any smaller repulsion."}, "checks_against_measurements": ["This model missed our pass mark against published processes (70% of each outcome right, and temperatures within 50 K, better than guessing their median and 75% in order). So did an earlier version, whose cases guided its changes. It ran at its own doses, on flat faces, and is fitted to no case, but wasn't built blind to any. Growth counted, self-limited or not, at any temperature that the paper tried, unless one foreign solid stayed favoured. The figures are rev-vdW-DF2's. Its new cases are too few for a pass. Of 6 processes that grew the metal, it grew it in 3, but all of those are just old cases with one more dose. In 6 that grew an oxide or a nitride, it grew no metal, but nothing else either. For 7 precursors, its temperatures of decomposition were a mean 219 K from the published ones (42% of the absolute temperature; +162 K with its sign), or 120 K (23%; +40 K) if their carbon can become graphite, against 85 K for guessing their median. Many of the published ones are only upper bounds, and one is disputed. On the old cases, which are no test of the changes, it grew the metal in 19 of the 24 that did (RPBE in 4, and rev-vdW-DF2 in 2 if every adsorbate crowds every other), and wrongly in 3 of the 11 that didn't. It was off by 78 K (16%; +58 K) in 18 lowest reported temperatures of growth, against 47 K for guessing, and by 267 K (50%; +255 K) in 8 of decomposition, or 126 K (24%; +37 K) with graphite, against 86 K. Temperatures outside 50 to 650 °C count as those ends, and without graphite 9 of the 15 precursors didn't decompose below 650 °C. Most of the processes that grew the metal burn the ligands of Ru, Rh or Ir, and none confirms the model's growth from a chloride, or of a silicide or an aluminide.", "The model also missed our pass mark on published processes for Co, Cu, Ni, Pt, W and four nitrides, with no silicide or aluminide among them. They were listed beforehand, but the model was then changed after runs on closely related cycles, and a few weren't calculated. In rev-vdW-DF2 it grew the metal in 13 of 15 that did (7 if every adsorbate crowds every other, and 4 in RPBE), though two of those were only a Cu precursor's own decomposition. The count stayed at 13 until more of nitrogen's steps were added, which made it 14, but that came after these results had been seen, so the gain is no test. It grew the metal in just 2 of 12 more that had been set aside as poorer tests. It grew a conducting nitride in 2 of 10 that did, and only from 450 °C. Of 28 that gave an oxide, another nitride or nothing, it wrongly grew the conductor in 11 (4 with that crowding), and nothing in 14. With O₂ or O₃ as the only co-reactant, all 12 processes of Co, Cu, Ni and W really gave oxides, but it gave the metal in 7. It was off by a mean 122 K (23% of the absolute temperature; +89 K with its sign) in 11 lowest reported temperatures of growth, most of all on the nitrides, against 79 K for guessing their median. In 11 temperatures of decomposition, many only bounds and none on Cu or Ni, it was off by 264 K (51%; +264 K), or 135 K (26%; +84 K) with graphite, against 66 K. Those figures count as 650 °C the 2 that didn't grow below that, and the 7 that didn't decompose (1 with graphite).", "Against the tabulated enthalpies of 26 whole reactions of 12 precursors (halides, carbonyls and RuO₄), for each molecule of precursor, the mean absolute error was 1.57 eV (47% of the mean size) in rev-vdW-DF2, 1.59 (47%) in r²SCAN+rVV10, 1.94 (57%) in optB88-vdW and 1.76 (52%) in RPBE. Every one was too far uphill in every method, so the methods' spread doesn't show this error. VASP repeated three of them in all but RPBE, and was a further 0.05 to 0.36 eV uphill (2% to 13% of the error). In rev-vdW-DF2, 93 differences between them of over 0.3 eV (5.1 on average) were 15% off, and 95% had the right sign. So rev-vdW-DF2 missed our pass mark (0.5 eV and 15%). For 3 that burn two precursors' ligands, the mean absolute error was 5.53 eV (8.9% of the mean size) in rev-vdW-DF2, 4.46 (7.1%) in r²SCAN+rVV10, 5.67 (9.1%) in optB88-vdW and 4.88 (7.8%) in RPBE. So rev-vdW-DF2 missed our pass mark (the same).", "Against 15 barriers of small molecules on Ru, Rh, Ir and NiAl, derived from measurements (three are those of functionals that match molecular beams, one of them RPBE), the mean absolute error was 0.41 eV (46% of the mean size) in rev-vdW-DF2, 0.50 (55%) in r²SCAN+rVV10, 0.35 (39%) in optB88-vdW and 0.16 (18%) in RPBE. On average rev-vdW-DF2 put the 7 from the gas 0.56 eV (77%) too low, the 5 splittings on the surface 0.29 eV (31%) too low and the 3 recombinations 0.28 eV (22%) too high. In rev-vdW-DF2, 29 differences between them of over 0.2 eV (0.87 on average) were 58% off, and 86% had the right sign. So rev-vdW-DF2 missed our pass mark (0.2 eV and 25%, with differences under 50% off and 85% right in sign). RPBE met it. Trends between faces are barely tested. No measured case had a halogen, a precursor or a large ligand, or was on Mo or a silicide.", "Against 9 binding energies of H, O and small molecules on Ru, Rh and Ir, derived from measurements, the mean absolute error was 0.33 eV (29% of the mean size) in rev-vdW-DF2, 0.49 (43%) in r²SCAN+rVV10, 0.33 (29%) in optB88-vdW and 0.29 (25%) in RPBE. In rev-vdW-DF2, all of them were too strong. RPBE's error is mostly that of NH₃ and two alkanes, which it binds too weakly or not at all. In rev-vdW-DF2, 7 differences between them of over 0.2 eV (0.61 on average) were 25% off, and 100% had the right sign. So rev-vdW-DF2 missed our pass mark (0.2 eV and 25%, with differences under 50% off and 85% right in sign). Trends between faces are barely tested. No measured case had a halogen, a precursor or a large ligand, or was on Mo or a compound."], "this_network": {"fragments": 95, "steps": {"with a saddle": 164, "with an estimated top": 4}, "layers": 18}, "how_steps_are_given": "Each functional's list is the reaction energy and the barrier (electronic, in eV), and log10 of the rate constant per second at 200, 300 and 400 °C. All are for the bare face, and count from reactants that lie apart, so crowding changes them. A rate is the constant times each reactant's coverage, and a landing's is for one site at its dose's pressure. The bonds and the prefactor are rev-vdW-DF2's, and the prefactor goes with the electronic barrier at 300 °C. The lists of fastest steps rank only scissions, chosen transfers and desorption, and not additions or most other reverse steps, which may be faster.", "cycle": {"simulation": "rev-vdW-DF2's at 325 °C", "outcome": "self-limited growth", "its last cycle's balance for each Ni atom, to two figures, without traces but with side reactions, which an endless supply of gas can make huge": "NiCp(NO)(g) + 4 O2(g) → Ni(s) + 3.2 CO2(g) + 0.097 HCN(g) + 1.6 CO(g) + 1.6 H2(g) + 0.32 N2(g) + 0.29 NO(g) + 0.81 H2O(g)", "route": "One closed route along that cycle's net flows, for one unit of Ni. Others run beside it, so its net reaction needn't be the balance. On balance this route takes up no NH3.", "net": {"reaction": "NiCp(NO)(g) + 22/5 O2(g) → Ni(s) + 4 CO2(g) + CO(g) + 17/10 H2(g) + 1/2 N2(g) + 4/5 H2O(g)", "electronic energy, and free energy at 200, 300 and 400 °C with each gas at 1 bar, in eV": {"rev-vdW-DF2": [-19.0, -20.8, -21.12, -21.46], "r²SCAN+rVV10": [-18.89, -20.68, -21.01, -21.34], "optB88-vdW": [-19.22, -21.02, -21.34, -21.67], "RPBE": [-18.77, -20.57, -20.89, -21.22]}, "agreement": "The functionals agree on the sign at 300 °C, where they differ by up to 0.45 eV, or 2% of its mean size.", "by_other_methods": {"about": "Enthalpy at 298 K, partly from measurement. The gases and the solid's free atoms are in each method, in Gaussians, with rev-vdW-DF2's vibrations. The atoms condense by their elements' measured enthalpies of sublimation (CRC Handbook, 2000), and a compound forms from its elements in rev-vdW-DF2. It has no spin–orbit coupling, whose lowering of a heavy atom would put deposition further downhill. No rate or simulation uses it. Against the tabulated enthalpies of 12 reductions of gaseous halides and oxides by H₂, the mean absolute error was 0.46 eV (20% of the mean size) in ωB97M-V, 0.55 (23%) in ωB97M(2) and 0.35 (15%) in CCSD(T). So ωB97M-V missed our pass mark (0.5 eV and 15%). On the 26 reactions by which the slabs' methods were checked, the mean absolute error was 0.72 eV (21% of the mean size) in ωB97M-V, 0.85 (25%) in ωB97M(2) and 0.32 (9.4%) in CCSD(T). On the 3 that burn ligands, the mean absolute error was 1.68 eV (2.7% of the mean size) in ωB97M-V, 1.68 (2.7%) in ωB97M(2) and 0.32 (2.1%) in CCSD(T) (on the 1 that gave a value). No scored case had Rh or Ir. The double hybrid ωB97M(2) can break down on Ni and Co complexes: it gives 4.0 eV for Ni(CO)4 → Ni + 4 CO, over twice CCSD(T)'s 1.9. No scored case had Co.", "enthalpy_at_25_°C_eV": {"CCSD(T)": -20.86, "ωB97M-V": -21.82, "ωB97M(2)": -20.2}}}, "doses": [{"dose": "NiCp(NO)", "sum": "NiCp(NO)(g) → Ni(s) + 4/5 CCHCCHC* + CO(g) + 17/10 H2(g) + N*", "steps": [{"step": "NiCp(NO)(g) → NiCp(NO)*", "rev-vdW-DF2": [-2.17, 0.0, 3.8, 3.8, 3.7], "r²SCAN+rVV10": [-2.57, 0.0, 3.8, 3.8, 3.7], "optB88-vdW": [-2.23, 0.0, 3.8, 3.8, 3.7], "RPBE": [-0.56, 0.0, 3.8, 3.8, 3.6]}, {"step": "NiCp(NO)* → Ni(Cp)* + NO*", "rev-vdW-DF2": [-0.26, 0.44, 8.9, 9.7, 10.3], "r²SCAN+rVV10": [-0.06, 0.52, 8.1, 9.1, 9.7], "optB88-vdW": [-0.25, 0.44, 8.9, 9.7, 10.3], "RPBE": [-0.53, 0.38, 9.6, 10.3, 10.8], "bonds_at_the_saddle": "Ni–N 2.29 Å", "log10_prefactor": 13.6}, {"step": "Ni(Cp)* → Ni* + (Cp)*", "rev-vdW-DF2": [0.13, 0.41, 8.2, 8.8, 9.2], "r²SCAN+rVV10": [0.18, 0.49, 7.2, 8.0, 8.6], "optB88-vdW": [0.22, 0.5, 7.1, 7.9, 8.5], "RPBE": [0.79, 1.14, 0.3, 2.3, 3.7], "bonds_at_the_saddle": "Ni–C 2.63 Å", "log10_prefactor": 12.3}, {"step": "(Cp)* → CHCHCHCHCH*", "rev-vdW-DF2": [0.52, 0.9, 3.6, 5.2, 6.3], "r²SCAN+rVV10": [0.49, 0.91, 3.6, 5.1, 6.3], "optB88-vdW": [0.61, 0.97, 2.9, 4.6, 5.8], "RPBE": [0.7, 1.02, 2.4, 4.2, 5.4], "bonds_at_the_saddle": "C–C 2.04 Å", "log10_prefactor": 13.2}, {"step": "CHCHCHCHCH* → CHCHCCHCH* + H*", "rev-vdW-DF2": [-0.2, 0.35, 10.6, 11.0, 11.4], "r²SCAN+rVV10": [-0.29, 0.24, 11.8, 12.1, 12.2], "optB88-vdW": [-0.19, 0.39, 10.2, 10.7, 11.1], "RPBE": [-0.16, 0.39, 10.1, 10.7, 11.1], "bonds_at_the_saddle": "C–H 1.65 Å", "log10_prefactor": 14.1}, {"step": "CHCHCCHCH* → CHCHCCHC* + H*", "rev-vdW-DF2": [0.1, 0.72, 6.6, 7.8, 8.6], "r²SCAN+rVV10": [0.14, 0.75, 6.3, 7.5, 8.4], "optB88-vdW": [0.15, 0.77, 6.0, 7.3, 8.2], "RPBE": [0.17, 0.8, 5.7, 7.0, 7.9], "bonds_at_the_saddle": "C–H 1.79 Å", "log10_prefactor": 14.1}, {"step": "CHCHCCHC* → CCHCCHC* + H*", "rev-vdW-DF2": [0.12, 0.75, 6.4, 7.6, 8.4], "r²SCAN+rVV10": [0.19, 0.8, 5.8, 7.1, 8.0], "optB88-vdW": [0.17, 0.81, 5.8, 7.1, 8.0], "RPBE": [0.2, 0.84, 5.4, 6.8, 7.8], "bonds_at_the_saddle": "C–H 1.80 Å", "log10_prefactor": 14.2}, {"step": "CCHCCHC* → CCHC* + CHC*", "times": "1/5", "rev-vdW-DF2": [0.48, 1.47, -1.6, 1.1, 3.0], "r²SCAN+rVV10": [0.52, 1.54, -2.3, 0.5, 2.5], "optB88-vdW": [0.52, 1.48, -1.6, 1.1, 2.9], "RPBE": [0.51, 1.53, -2.2, 0.6, 2.6], "bonds_at_the_saddle": "C–C 2.15 Å", "log10_prefactor": 14.0}, {"step": "NO* → N* + O*", "rev-vdW-DF2": [-1.03, 1.33, -0.9, 1.5, 3.2], "r²SCAN+rVV10": [-1.31, 1.22, 0.2, 2.4, 4.0], "optB88-vdW": [-1.06, 1.3, -0.6, 1.7, 3.4], "RPBE": [-0.76, 1.55, -3.2, -0.5, 1.5], "bonds_at_the_saddle": "N–O 1.67 Å", "log10_prefactor": 13.1}, {"step": "Ni* → Ni(s)", "reaction_energy_eV": {"rev-vdW-DF2": -1.17, "r²SCAN+rVV10": -1.26, "optB88-vdW": -1.11, "RPBE": -1.05}}, {"step": "CCHC* → CHC* + C*", "times": "3/5", "rev-vdW-DF2": [0.23, 1.26, 0.3, 2.6, 4.2], "r²SCAN+rVV10": [0.21, 1.19, 1.1, 3.3, 4.8], "optB88-vdW": [0.25, 1.28, 0.1, 2.5, 4.1], "RPBE": [0.34, 1.33, -0.3, 2.1, 3.8], "bonds_at_the_saddle": "C–C 2.03 Å", "log10_prefactor": 13.8}, {"step": "2 CHC* → CCHCHC*", "times": "2/5", "rev-vdW-DF2": [-0.29, 1.1, 1.1, 3.2, 4.6], "r²SCAN+rVV10": [-0.21, 1.11, 1.0, 3.1, 4.5], "optB88-vdW": [-0.34, 1.11, 1.0, 3.1, 4.6], "RPBE": [-0.37, 1.12, 0.9, 3.0, 4.5], "bonds_at_the_saddle": "C–C 1.98 Å", "log10_prefactor": 12.8}, {"step": "CCHCHC* + O* → CCHCHCO*", "times": "2/5", "rev-vdW-DF2": [0.28, 1.37, -0.8, 1.7, 3.5], "r²SCAN+rVV10": [0.48, 1.5, -2.2, 0.6, 2.5], "optB88-vdW": [0.19, 1.31, -0.2, 2.2, 3.9], "RPBE": [0.02, 1.25, 0.4, 2.7, 4.3], "bonds_at_the_saddle": "C–O 1.85 Å", "log10_prefactor": 13.7}, {"step": "CCHCHCO* → CHCHC* + CO*", "times": "2/5", "rev-vdW-DF2": [-0.67, 0.52, 8.0, 8.9, 9.5], "r²SCAN+rVV10": [0.46, 8.5, 9.4, 10.0], "optB88-vdW": [-0.57, 0.63, 6.8, 7.9, 8.7], "RPBE": [-0.63, 0.53, 7.8, 8.7, 9.4], "bonds_at_the_saddle": "C–C 1.81 Å", "log10_prefactor": 13.4}, {"step": "CHCHC* → CCHC* + H*", "times": "2/5", "rev-vdW-DF2": [0.14, 0.79, 6.0, 7.3, 8.2], "r²SCAN+rVV10": [0.15, 0.82, 5.6, 7.0, 7.9], "optB88-vdW": [0.19, 0.84, 5.3, 6.7, 7.7], "RPBE": [0.21, 0.87, 5.0, 6.5, 7.5], "bonds_at_the_saddle": "C–H 1.79 Å", "log10_prefactor": 14.2}, {"step": "C* + O* → CO*", "times": "3/5", "rev-vdW-DF2": [-1.17, 1.65, -4.0, -1.0, 1.2], "r²SCAN+rVV10": [-1.05, 1.74, -5.0, -1.8, 0.5], "optB88-vdW": [-1.19, 1.65, -4.0, -1.0, 1.2], "RPBE": [-1.51, 1.6, -3.4, -0.5, 1.6], "bonds_at_the_saddle": "C–O 1.83 Å", "log10_prefactor": 13.6}, {"step": "CO* → CO(g)", "rev-vdW-DF2": [2.01, 2.01, -4.7, -1.1, 1.4], "r²SCAN+rVV10": [2.03, 2.03, -4.9, -1.3, 1.2], "optB88-vdW": [1.93, 1.93, -3.9, -0.4, 2.0], "RPBE": [1.48, 1.48, 1.0, 3.6, 5.4], "log10_prefactor": 16.5}, {"step": "2 H* → H2*, with no saddle by assumption", "times": "17/10", "note": "Many starts of H2* fell apart as they relaxed on the learned potential PET-MAD, so the simulation lets it split and rejoin with no saddle, beside any path that has one. DFT didn't test that.", "reaction_energy_eV": {"rev-vdW-DF2": 0.82, "r²SCAN+rVV10": 0.85, "optB88-vdW": 0.79, "RPBE": 0.76}}, {"step": "H2* → H2(g)", "times": "17/10", "rev-vdW-DF2": [0.26, 0.26, 11.8, 12.2, 12.4], "r²SCAN+rVV10": [0.35, 0.35, 10.9, 11.4, 11.7], "optB88-vdW": [0.2, 0.2, 12.5, 12.7, 12.9], "RPBE": [0.0, 0.0, 13.0, 13.1, 13.1], "log10_prefactor": 14.4}]}, {"dose": "O2", "sum": "4/5 CCHCCHC* + 22/5 O2(g) + N* → 4 CO2(g) + 1/2 N2(g) + 4/5 H2O(g)", "steps": [{"step": "CCHCCHC* → CCHC* + CHC*", "times": "4/5", "values": "as above"}, {"step": "CCHC* → CHC* + C*", "times": "4/5", "values": "as above"}, {"step": "O2(g) → O2*", "times": "22/5", "rev-vdW-DF2": [-1.67, 0.0, 5.2, 5.1, 5.1], "r²SCAN+rVV10": [-1.82, 0.0, 5.2, 5.1, 5.1], "optB88-vdW": [-1.73, 0.0, 5.2, 5.1, 5.1], "RPBE": [-0.91, 0.0, 5.2, 5.1, 5.1]}, {"step": "O2* → 2 O*, with no saddle by assumption", "times": "22/5", "note": "Many starts of O2* fell apart as they relaxed on the learned potential PET-MAD, so the simulation lets it split and rejoin with no saddle, beside any path that has one. DFT didn't test that.", "reaction_energy_eV": {"rev-vdW-DF2": -3.28, "r²SCAN+rVV10": -3.46, "optB88-vdW": -3.27, "RPBE": -3.09}}, {"step": "2 N* → N2*", "times": "1/2", "rev-vdW-DF2": [0.0, 1.95, -6.9, -3.3, -0.8], "r²SCAN+rVV10": [-0.1, 2.0, -7.4, -3.7, -1.1], "optB88-vdW": [-0.09, 1.96, -7.0, -3.4, -0.8], "RPBE": [-0.5, 1.91, -6.5, -2.9, -0.5], "bonds_at_the_saddle": "N–N 1.73 Å", "log10_prefactor": 13.9}, {"step": "N2* → N2(g)", "times": "1/2", "rev-vdW-DF2": [0.53, 0.53, 10.0, 10.9, 11.4], "r²SCAN+rVV10": [9.5, 10.4, 11.0], "optB88-vdW": [0.53, 0.53, 10.0, 10.9, 11.4], "RPBE": [0.09, 0.09, 13.0, 13.1, 13.1], "log10_prefactor": 15.6}, {"step": "CHC* + O* → CHCO*", "times": "8/5", "rev-vdW-DF2": [0.09, 1.81, -5.9, -2.6, -0.2], "r²SCAN+rVV10": [0.19, 1.97, -7.6, -4.0, -1.4], "optB88-vdW": [0.12, 1.82, -6.0, -2.7, -0.3], "RPBE": [-0.1, 1.78, -5.6, -2.3, 0.0], "bonds_at_the_saddle": "C–O 1.85 Å", "log10_prefactor": 13.3}, {"step": "CHCO* → CO* + CH*", "times": "8/5", "rev-vdW-DF2": [-0.83, 0.31, 10.2, 10.8, 11.2], "r²SCAN+rVV10": [-0.58, 0.49, 8.3, 9.2, 9.8], "optB88-vdW": [-0.88, 0.3, 10.3, 10.9, 11.2], "RPBE": [-0.91, 0.24, 10.9, 11.4, 11.7], "bonds_at_the_saddle": "C–C 1.80 Å", "log10_prefactor": 13.5}, {"step": "CH* + O* → HCO*", "times": "8/5", "rev-vdW-DF2": [0.52, 1.46, -2.2, 0.5, 2.4], "r²SCAN+rVV10": [0.6, 1.5, -2.7, 0.2, 2.1], "optB88-vdW": [0.49, 1.47, -2.3, 0.4, 2.4], "RPBE": [0.38, 1.47, -2.3, 0.5, 2.4], "bonds_at_the_saddle": "C–O 1.78 Å", "log10_prefactor": 13.4}, {"step": "HCO* → CO* + H*", "times": "8/5", "rev-vdW-DF2": [-1.26, 0.21, 11.3, 11.7, 11.9], "r²SCAN+rVV10": [-1.22, 0.16, 11.8, 12.1, 12.2], "optB88-vdW": [-1.21, 0.25, 10.9, 11.3, 11.6], "RPBE": [-1.31, 0.22, 11.2, 11.6, 11.8], "bonds_at_the_saddle": "C–H 1.17 Å", "log10_prefactor": 13.5}, {"step": "C* + O* → CO*", "times": "4/5", "values": "as above"}, {"step": "CO* + O* → CO2*", "times": "4", "rev-vdW-DF2": [1.13, 1.62, -3.8, -0.8, 1.4], "r²SCAN+rVV10": [1.22, 1.52, -2.7, 0.1, 2.1], "optB88-vdW": [1.07, 1.62, -3.7, -0.7, 1.4], "RPBE": [0.49, 1.59, -3.4, -0.5, 1.6], "bonds_at_the_saddle": "O–C 1.59 Å", "log10_prefactor": 13.5}, {"step": "CO2* → CO2(g)", "times": "4", "rev-vdW-DF2": [0.15, 0.15, 12.5, 12.6, 12.7], "r²SCAN+rVV10": [0.22, 0.22, 11.8, 12.0, 12.2], "optB88-vdW": [0.21, 0.21, 11.9, 12.1, 12.3], "RPBE": [-0.08, 0.0, 13.0, 13.1, 13.1], "log10_prefactor": 14.0}, {"step": "H* + O* → OH*", "times": "8/5", "rev-vdW-DF2": [0.22, 1.25, 1.0, 3.3, 4.9], "r²SCAN+rVV10": [0.03, 1.3, 0.5, 2.9, 4.5], "optB88-vdW": [0.19, 1.28, 0.8, 3.1, 4.7], "RPBE": [0.18, 1.23, 1.3, 3.5, 5.1], "bonds_at_the_saddle": "O–H 1.32 Å", "log10_prefactor": 14.3}, {"step": "2 OH* → H2O* + O*", "times": "4/5", "rev-vdW-DF2": [0.25, 7.3, 8.3, 9.1], "r²SCAN+rVV10": [0.7, 0.83, 4.8, 6.2, 7.3], "optB88-vdW": [0.26, 0.58, 7.4, 8.4, 9.1], "RPBE": [-0.01, 0.44, 8.9, 9.6, 10.2], "bonds_at_the_saddle": "O–H 1.65 Å, H–O 1.02 Å", "log10_prefactor": 13.5}, {"step": "H2O* → H2O(g)", "times": "4/5", "rev-vdW-DF2": [0.44, 0.44, 10.6, 11.2, 11.6], "r²SCAN+rVV10": [9.0, 9.9, 10.5], "optB88-vdW": [0.46, 0.46, 10.4, 11.0, 11.5], "RPBE": [0.05, 0.05, 13.0, 13.1, 13.1], "log10_prefactor": 15.1}]}]}, "competing_reactions": {"fastest_steps_of_each_reactant_and_ligand": {"NiCp(NO)*": [{"step": "NiCp(NO)* → Ni(Cp)* + NO*", "values": "as above"}, {"step": "NiCp(NO)* → Ni(NO)* + (Cp)*", "note": "Its top isn't a converged saddle, but is held where a learned potential's was.", "rev-vdW-DF2": [-0.12, 6.8, 7.7, 8.4], "r²SCAN+rVV10": [-0.04, 0.76, 5.0, 6.3, 7.1], "optB88-vdW": [-0.01, 0.73, 5.3, 6.5, 7.3], "RPBE": [0.45, 1.37, -1.5, 0.9, 2.6], "log10_prefactor": 12.9}, {"step": "NiCp(NO)* → Ni(cyclo[CCHCHCHCH])(NO)* + H*", "rev-vdW-DF2": [-0.58, 0.76, 6.3, 7.5, 8.3], "r²SCAN+rVV10": [-0.47, 0.86, 5.3, 6.6, 7.6], "optB88-vdW": [-0.4, 0.89, 5.0, 6.4, 7.4], "RPBE": [0.21, 1.11, 2.7, 4.4, 5.7], "bonds_at_the_saddle": "C–H 1.61 Å", "log10_prefactor": 14.2}, {"step": "NiCp(NO)* → NiCp(NO)(g)", "rev-vdW-DF2": [2.17, 2.17, -5.4, -1.5, 1.2], "r²SCAN+rVV10": [2.57, 2.57, -9.6, -5.0, -1.7], "optB88-vdW": [2.23, 2.23, -6.1, -2.0, 0.8], "RPBE": [0.56, 0.56, 11.8, 12.7, 13.1], "log10_prefactor": 17.6}], "O2*": [{"step": "O2* → 2 O*", "rev-vdW-DF2": [-3.28, 0.04, 12.4, 12.4, 12.5], "r²SCAN+rVV10": [-3.46, 0.01, 12.7, 12.7, 12.7], "optB88-vdW": [-3.27, 0.04, 12.3, 12.4, 12.4], "RPBE": [-3.09, 0.07, 12.0, 12.1, 12.2], "bonds_at_the_saddle": "O–O 1.51 Å", "log10_prefactor": 12.7}, {"step": "O2* → O2(g)", "rev-vdW-DF2": [1.67, 1.67, -0.8, 2.2, 4.2], "r²SCAN+rVV10": [1.82, 1.82, -2.5, 0.8, 3.1], "optB88-vdW": [1.73, 1.73, -1.4, 1.7, 3.8], "RPBE": [0.91, 0.91, 7.3, 8.9, 10.0], "log10_prefactor": 16.9}], "NH3*": [{"step": "NH3* → NH3(g)", "rev-vdW-DF2": [0.98, 0.98, 5.8, 7.3, 8.4], "r²SCAN+rVV10": [1.05, 1.05, 5.0, 6.7, 7.9], "optB88-vdW": [0.99, 0.99, 5.7, 7.3, 8.4], "RPBE": [0.47, 0.47, 11.1, 11.8, 12.2], "log10_prefactor": 15.9}, {"step": "NH3* + N* → NH2* + NH*", "rev-vdW-DF2": [-0.27, 0.93, 3.7, 5.1, 6.2], "r²SCAN+rVV10": [-0.42, 0.9, 4.0, 5.3, 6.3], "optB88-vdW": [-0.25, 0.94, 3.6, 5.1, 6.1], "RPBE": [-0.13, 0.98, 3.1, 4.7, 5.7], "bonds_at_the_saddle": "N–H 1.16 Å, N–H 1.55 Å", "log10_prefactor": 13.3}, {"step": "NH3* + O* → NH2* + OH*", "rev-vdW-DF2": [0.24, 1.02, 3.0, 4.7, 5.9], "r²SCAN+rVV10": [-0.02, 0.79, 5.3, 6.7, 7.6], "optB88-vdW": [0.25, 1.0, 3.1, 4.8, 6.1], "RPBE": [0.4, 1.07, 2.4, 4.3, 5.6], "bonds_at_the_saddle": "N–H 2.39 Å, H–O 0.98 Å", "log10_prefactor": 13.6}, {"step": "NH3* → NH2* + H*", "rev-vdW-DF2": [0.02, 1.26, 0.5, 2.5, 4.0], "r²SCAN+rVV10": [-0.06, 1.28, 0.3, 2.4, 3.9], "optB88-vdW": [0.07, 1.32, -0.2, 2.0, 3.5], "RPBE": [0.22, 1.45, -1.5, 0.9, 2.6], "bonds_at_the_saddle": "N–H 1.50 Å", "log10_prefactor": 13.6}], "(Cp)*": [{"step": "(Cp)* → CHCHCHCHCH*", "values": "as above"}, {"step": "(Cp)* → cyclo[CCHCHCHCH]* + H*", "rev-vdW-DF2": [0.67, 1.19, 2.2, 4.2, 5.6], "r²SCAN+rVV10": [0.68, 1.25, 1.6, 3.7, 5.1], "optB88-vdW": [0.72, 1.24, 1.6, 3.7, 5.2], "RPBE": [0.74, 1.28, 1.2, 3.4, 4.9], "bonds_at_the_saddle": "C–H 1.89 Å", "log10_prefactor": 14.7}, {"step": "(Cp)* + O* → cyclo[CCHCHCHCH]* + OH*", "rev-vdW-DF2": [0.9, 1.54, -1.9, 0.7, 2.5], "r²SCAN+rVV10": [0.72, 1.34, 0.2, 2.5, 4.0], "optB88-vdW": [0.9, 1.58, -2.4, 0.3, 2.2], "RPBE": [0.92, 1.59, -2.5, 0.2, 2.2], "bonds_at_the_saddle": "C–H 1.52 Å, H–O 1.18 Å", "log10_prefactor": 14.2}], "NO*": [{"step": "NO* → N* + O*", "values": "as above"}, {"step": "NO* → NO(g)", "rev-vdW-DF2": [2.66, 2.66, -10.9, -6.1, -2.8], "r²SCAN+rVV10": [2.56, 2.56, -9.8, -5.2, -2.0], "optB88-vdW": [2.6, 2.6, -10.2, -5.5, -2.3], "RPBE": [1.96, 1.96, -3.5, 0.0, 2.5], "log10_prefactor": 17.3}]}, "the_precursor_alone": {"about": "One dose and purge of the precursor on the clean face at 400 °C, in rev-vdW-DF2's simulation.", "gases_given_off_less_taken_up_per_nm2": {"H2(g)": 4.8, "NiCp(NO)(g)": -3.5, "NO(g)": 3.5, "C2H2(g)": 0.11, "CO(g)": 0.035, "N2(g)": 0.014, "CpH(g)": 0.0079}, "left_on_each_nm2": {"CCHCHC*": 1.8, "CCHCCHC*": 0.94, "CCHC*": 0.83, "CHCCHC*": 0.72}, "one_of_its_routes": "NiCp(NO)(g) → Ni(s) + CCHCCHC* + 3/2 H2(g) + NO(g)", "steps": [{"step": "NiCp(NO)(g) → NiCp(NO)*", "values": "as above"}, {"step": "NiCp(NO)* → Ni(Cp)* + NO*", "values": "as above"}, {"step": "Ni(Cp)* → Ni* + (Cp)*", "values": "as above"}, {"step": "(Cp)* → CHCHCHCHCH*", "values": "as above"}, {"step": "CHCHCHCHCH* → CHCHCCHCH* + H*", "values": "as above"}, {"step": "CHCHCCHCH* → CHCHCCHC* + H*", "values": "as above"}, {"step": "CHCHCCHC* → CCHCCHC* + H*", "values": "as above"}, {"step": "NO* → NO(g)", "values": "as above"}, {"step": "2 H* → H2*, with no saddle by assumption", "times": "3/2", "values": "as above"}, {"step": "H2* → H2(g)", "times": "3/2", "values": "as above"}, {"step": "Ni* → Ni(s)", "values": "as above"}]}, "by_thermodynamics": {"about": "Each reactant's most favourable overall reaction by itself or with the film, whatever its rate, among the calculated solids and this network's gases, by rev-vdW-DF2's free energy at 300 °C.", "NiCp(NO)": {"reaction": "NiCp(NO)(g) → Ni(s) + 13/4 C(s) + 1/2 CO2(g) + 1/2 N2(g) + 5/4 CH4(g)", "electronic energy, and free energy at 200, 300 and 400 °C with each gas at 1 bar, in eV": {"rev-vdW-DF2": [-4.15, -4.89, -5.03, -5.16], "r²SCAN+rVV10": [-4.46, -5.2, -5.34, -5.47], "optB88-vdW": [-4.29, -5.02, -5.16, -5.29], "RPBE": [-3.62, -4.35, -4.49, -4.63]}, "agreement": "The functionals agree on the sign at 300 °C, where they differ by up to 0.85 eV, or 17% of its mean size."}, "O2": {"reaction": "2 Ni(s) + O2(g) → 2 NiO(s)", "electronic energy, and free energy at 200, 300 and 400 °C with each gas at 1 bar, in eV": {"rev-vdW-DF2": [-2.99, -2.14, -1.96, -1.79], "r²SCAN+rVV10": [-5.02, -4.16, -3.99, -3.82], "optB88-vdW": [-3.4, -2.54, -2.37, -2.2], "RPBE": [-2.08, -1.22, -1.05, -0.88]}, "agreement": "The functionals agree on the sign at 300 °C, where they differ by up to 2.94 eV, or 126% of its mean size."}, "NH3": {"reaction": "NH3(g) → 3/2 H2(g) + 1/2 N2(g)", "electronic energy, and free energy at 200, 300 and 400 °C with each gas at 1 bar, in eV": {"rev-vdW-DF2": [0.84, -0.01, -0.12, -0.24], "r²SCAN+rVV10": [0.99, 0.14, 0.03, -0.09], "optB88-vdW": [0.77, -0.08, -0.19, -0.31], "RPBE": [0.8, -0.05, -0.16, -0.28]}, "agreement": "The functionals disagree on the sign at 300 °C, where they differ by up to 0.22 eV, or 176% of its mean size."}}, "decomposition_in_the_gas": {"method": "Single points in Gaussian bases in our DFT code, on PBE0-D3(BJ) structures, for the single steps that a search with the learned potential OrbMol-v2 found likeliest. Saddles have transition-state theory's rates, and bonds that break without one a ceiling, from rejoining at every collision. The rates are for 10 Pa of the vapour in 100 Pa of N2, and are forward ones alone, so less is lost where the products rejoin. Surfaces, chains and routes of several steps aren't counted, and can be far faster. Against 5 measured rates of silanes' and aluminium alkyls' eliminations at high pressure, the rates were off by a mean factor of 18.1 in ωB97M-V, 19.8 in PBE0-D3(BJ) and 86.0 in r²SCAN-D4. As free-energy barriers, in ωB97M-V, 8 differences between them of over 0.2 eV (0.68 on average) were 29% off, and 100% had the right sign. So ωB97M-V missed our pass mark (tenfold, with differences under 50% off and 85% right in sign). No transition metal's rate was checked, nor the slowing at low pressure. These rates aren't in the simulation.", "NiCp(NO)": {"fastest_at_400_°C": "NiCp(NO) → NiCp + NO", "doubts": ["Some of these results are doubtful; see the notes after them."], "log10 of a ceiling on the calculated channels' forward rate per second at 200, 300 and 400 °C": {"ωB97M-V": [-5.5, -1.3, 1.3], "PBE0-D3(BJ)": [-10.2, -5.0, -1.4], "r²SCAN-D4": [-22.2, -14.8, -9.7], "ωB97M(2)": [-17.9, -11.3, -6.7], "CCSD(T)": [-17.3, -10.8, -6.3]}, "notes_on_the_results": {"doubts": ["ωB97M-V's energy of NiCp(NO) → NiCp + NO is 108 kJ/mol below CCSD(T)'s 351 (both electronic), so the main value is unsure."]}}, "O2": {"fastest_at_400_°C": "O2 → 2 O", "log10 of a ceiling on the calculated channels' forward rate per second at 200, 300 and 400 °C": {"ωB97M-V": [-48.3, -38.7, -32.0], "PBE0-D3(BJ)": [-49.1, -39.4, -32.5], "r²SCAN-D4": [-51.4, -41.2, -34.1], "ωB97M(2)": [-47.9, -38.4, -31.7], "CCSD(T)": [-45.8, -36.6, -30.2]}}, "NH3": {"fastest_at_400_°C": "NH3 → NH2 + H", "log10 of a ceiling on the calculated channels' forward rate per second at 200, 300 and 400 °C": {"ωB97M-V": [-38.2, -29.6, -23.6], "PBE0-D3(BJ)": [-36.8, -28.6, -22.7], "r²SCAN-D4": [-36.3, -28.1, -22.3], "ωB97M(2)": [-38.4, -29.8, -23.8], "CCSD(T)": [-37.9, -29.4, -23.5]}}}}, "simulated_growth": {"about": "Simulated every 25 °C. Growth is the metal's atoms a nm² in the last cycle, and counts from 0.15. It's unlimited, as in chemical vapour deposition, if it's over 30 or if a dose of the precursor by itself still deposits over a quarter as much after 200 to 1,900 s of it, on the shared steps, which lack any traps or routes that this cycle's add. That deposit may then still be changing, by tenfold or more. What one reactant deposits otherwise is named at about that share, and etching is a net loss of the metal. Such rates assume an endless supply of gas. Self-limited growth needn't be saturated, since the cycle may clear the residues that stop a reactant by itself. A window is where growth is self-limited, the metal's share of the deposit is within 9 at.% of the film's, the precursor doesn't go on depositing with its residues, and no foreign solid is named. One is named only if it's favoured at the end of every dose (in unlimited growth, of the precursor's), among the elements and the incomplete set of compounds, nearly all binary, that were calculated. The face also has to hold over one atom a nm² of each of its foreign elements, even if only in whole ligands, so a solid may be favoured within a window too. Of several, the one that gains most for each of its atoms is named, though another may be more stable. Wherever growth passed those tests as self-limited, up to five cycles were also run with the precursor's dose 100 times as long, and likewise with that of any co-reactant with Al or Zn. The precursor's part of a deposit is its metal, and that co-reactant's is all the rest. Unless that part was then under 4.5 atoms a nm², or under 7.5 times the usual growth, whole runs followed with the dose 10 and 100 times as long, and one that swings gives its mean. A rise from one length to the next is steep if each usual dose's length adds over 0.15 atoms a nm², and over a quarter of the usual growth. Growth doesn't count as self-limited where that part passes 45 atoms a nm² (80 for the precursor on a metal, with a co-reactant of Si or B, or with one of Al or Zn where the precursor alone deposits under 0.15) with or after a steep rise, even if it then levels off. Where the hundredfold dose gave under 45, but over 13.5 and over 22.5 times the usual growth, a dose 1,000 times as long was run too, which counts only if its own rise is steep. All those runs start from the clean face, which a longer dose can poison sooner, so a rise can be missed. The amounts are given up to 400 °C, and not for the further runs. All four functionals put every checked deposition from a halide, a carbonyl or RuO4 too far uphill, by about half of its enthalpy's mean size, so a lack of growth, or etching, may be false even where they agree.", "doubt": "With no Hubbard U, rev-vdW-DF2 forms NiO from its elements with a static energy of -1.50 eV, 40% less in size than r²SCAN+rVV10's -2.51, so it may miss an oxide. The precursor's carbon has no sink in the model's main runs, so any that stays shuts the face, and limits the growth by assumption. A lack of deposition by the precursor alone, or a window's upper end, is therefore no sign that it's stable. In the other limit, if its carbon can also become graphite with no barrier, which may be too easy, the precursor alone first goes on depositing at 300 °C in rev-vdW-DF2. Only bare C atoms and chains become graphite, so any other fragments can jam the face, and delay that by over 100 K. NiO leaves as fast as its vapour pressure in the model allows at 550 to 650 °C in RPBE. That rate is an upper bound, and the pressure can be several powers of ten off, so any etching, onset or end of growth there is unsure. At 200 °C in r²SCAN+rVV10, where no growth is given, Ni starts to deposit within 200 more cycles, though perhaps not as the pure film. A functional was run so long at one temperature at most, so growth may start late at others too. Near or below the simulated amounts of O*, DFT's layers rebuild the face or react, so their saturation is unsure, and a real face may go on reacting.", "rev-vdW-DF2": {"outcomes": {"50 to 125 °C": "no growth of Ni, with solid NiO favoured", "150 to 225 °C": "no growth of Ni, with solid C favoured", "250 to 525 °C": "self-limited growth", "550 to 625 °C": "growth; the deposit rises steeply with a longer dose of NiCp(NO), to several layers", "650 °C": "unlimited growth, with solid C favoured"}, "°C": [100, 150, 200, 250, 300, 350, 400], "Ni in a cycle": [0, 0, 0.0062, 4.6, 4.0, 4.1, 4.5], "Ni from the precursor alone, with no sink for its carbon": [0, 0, 0, 0, 0, 0, 0.005], "Ni from the precursor alone, if its residues can form solids, and its carbon graphite, with no barrier": [0, 0, 0, 0.007, 2.0, 4.2, 8.6], "C left in broken ligands by its first dose": [7.3, 8.4, 10, 12, 14, 17, 17], "at_225_°C_where_the_cycles_give_no_growth": {"left_on_each_nm2": {"O*": 9.4, "CCHC*": 2.5, "CCHCCHC*": 1.7, "CHCCHC*": 0.27}, "most_limiting_step": "CCHCCHC* → CCHC* + CHC*, in the dose and purge of O2. Its barrier on the bare face is 1.47 eV. Made ten times faster both ways, it raises the growth a few cycles later from 0.031 to 4.4, the most of 35 tried that pile up no residue. Over the last 20 of 200 more cycles the mean growth is 4.4 with that haste, and 0.03 without."}}, "r²SCAN+rVV10": {"outcomes": {"50 °C": "no growth of Ni, with solid C favoured", "75 to 200 °C": "no growth of Ni, with solid NiO favoured", "225 to 250 °C": "self-limited growth, with solid C favoured", "275 to 500 °C": "self-limited growth", "525 to 600 °C": "growth; the deposit rises steeply with a longer dose of NiCp(NO), to several layers", "625 to 650 °C": "unlimited growth, with solid C favoured"}, "°C": [100, 150, 200, 250, 300, 350, 400], "Ni in a cycle": [0, 0, 0.12, 4.2, 4.0, 4.2, 4.2], "Ni from the precursor alone, with no sink for its carbon": [0, 0, 0.0073, 0, 0, 0, 0.0079], "Ni from the precursor alone, if its residues can form solids, and its carbon graphite, with no barrier": [0, 0, 0.0084, 0, 4.9, 4.8, 15], "still_changing_in_the_last_cycle": "200 °C", "C left in broken ligands by its first dose": [7.8, 7.5, 8.3, 11, 18, 18, 18], "at_200_°C_where_the_cycles_give_no_growth": {"left_on_each_nm2": {"O*": 11, "CCHCCHC*": 1.9, "CHCCHC*": 1.3, "NiO(Cp)*": 0.26}, "Ni in a cycle, as the mean of the last 20 of 200 more": 1.2}}, "optB88-vdW": {"outcomes": {"50 to 75 °C": "no growth of Ni, with solid NiO favoured", "100 °C": "no growth of Ni, with solid C favoured", "125 °C": "no growth of Ni, with solid NiO favoured", "150 to 225 °C": "no growth of Ni, with solid C favoured", "250 to 525 °C": "self-limited growth", "550 to 600 °C": "growth; the deposit rises steeply with a longer dose of NiCp(NO), to several layers", "625 to 650 °C": "unlimited growth, with solid C favoured"}, "°C": [100, 150, 200, 250, 300, 350, 400], "Ni in a cycle": [0, 0, 0.011, 4.4, 4.2, 4.2, 4.5], "Ni from the precursor alone, with no sink for its carbon": [0, 0, 0, 0, 0, 0, 0], "Ni from the precursor alone, if its residues can form solids, and its carbon graphite, with no barrier": [0, 0, 0, 0, 0.023, 4.1, 7.9], "C left in broken ligands by its first dose": [7.5, 9.2, 11, 12, 16, 18, 18], "at_225_°C_where_the_cycles_give_no_growth": {"left_on_each_nm2": {"O*": 9.4, "CCHC*": 2.6, "CCHCCHC*": 1.7, "CHCCHC*": 0.18}, "most_limiting_step": "CCHCCHC* → CCHC* + CHC*, in the dose and purge of O2. Its barrier on the bare face is 1.48 eV. Made ten times faster both ways, it raises the growth a few cycles later from 0.064 to 4.7, the most of 33 tried that pile up no residue. Over the last 20 of 200 more cycles the mean growth is 4.7 with that haste, and 0.064 without."}}, "RPBE": {"outcomes": {"50 to 175 °C": "no growth of Ni, with solid C favoured", "200 to 225 °C": "self-limited growth, with solid C favoured", "250 to 625 °C": "self-limited growth", "650 °C": "self-limited growth; the precursor by itself deposits more if its residues can form Ni3C (which is unstable to its elements at 300 °C, and so stands for an impure film)"}, "°C": [100, 150, 200, 250, 300, 350, 400], "Ni in a cycle": [0, 0, 0.21, 1.6, 2.1, 3.2, 4.0], "Ni from the precursor alone, with no sink for its carbon": [0.0054, 0, 0, 0, 0, 0.018, 0.01], "the same if its residues can form solids": [0.0054, 0, 0, 0.013, 0, 0.028, 0.25], "Ni from the precursor alone, if its residues can form solids, and its carbon graphite, with no barrier": [0.0054, 0, 0.021, 0.036, 0.24, 1.7, 7.5], "C left in broken ligands by its first dose": [0.032, 0.86, 4.3, 4.9, 6.8, 9.4, 8.8], "at_175_°C_where_the_cycles_give_no_growth": {"left_on_each_nm2": {"O*": 9.3, "CCHCCHC*": 1.1}, "most_limiting_step": "CCHCCHC* → CCHC* + CHC*, in the dose and purge of O2. Its barrier on the bare face is 1.53 eV. Made ten times faster both ways, it raises the growth a few cycles later from 0.028 to 0.11, the most of 27 tried that pile up no residue. Over the last 20 of 200 more cycles the mean growth is 0.12 with that haste, and 0.028 without."}}, "rev-vdW-DF2, if every adsorbate crowds every other": {"50 °C": "no growth of Ni, with solid NiO favoured", "75 to 275 °C": "no growth of Ni, with solid C favoured", "300 to 350 °C": "self-limited growth, with solid C favoured", "375 to 625 °C": "self-limited growth", "650 °C": "self-limited growth; the precursor by itself deposits more if its residues can form Ni3C (which is unstable to its elements at 300 °C, and so stands for an impure film)"}}, "one_simulated_cycle": {"about": "Cycle 4 of rev-vdW-DF2's simulation at 325 °C, on each nm². Only the largest amounts are given.", "doses": [{"dose": "NiCp(NO)", "gases_given_off_less_taken_up": {"H2(g)": 6.4, "CO(g)": 6.3, "NiCp(NO)(g)": -4.0, "CO2(g)": 2.3, "NO(g)": 1.2, "H2O(g)": 1.1, "HCN(g)": 0.39}, "left_after_its_purge": {"N*": 2.4, "CCHCCHC*": 1.3, "C2*": 0.53, "CCHCHC*": 0.29, "CHCCHC*": 0.2, "CN*": 0.19}}, {"dose": "O2", "gases_given_off_less_taken_up": {"O2(g)": -16, "CO2(g)": 10, "H2O(g)": 1.9, "N2(g)": 1.2, "H2(g)": 0.06}, "left_after_its_purge": {"O*": 9.5, "CN*": 0.21}}, {"dose": "NH3", "gases_given_off_less_taken_up": {"H2O(g)": 0.18, "NH3(g)": -0.13, "N2(g)": 0.057, "H2(g)": 0.0066, "NO(g)": 0.0062}, "left_after_its_purge": {"O*": 9.3, "CN*": 0.21}}]}, "simulated_window_up_to_400_°C": {"rev-vdW-DF2": "250 to 400 °C", "r²SCAN+rVV10": "275 to 400 °C", "optB88-vdW": "250 to 400 °C", "RPBE": "250 to 400 °C", "agreement": "All have one, and share 275 to 400 °C.", "rev-vdW-DF2, if every adsorbate crowds every other": "375 to 400 °C", "what the precursor's own deposition leaves of each window if its carbon can also become graphite with no barrier": {"rev-vdW-DF2": "250 to 275 °C", "r²SCAN+rVV10": "none", "optB88-vdW": "250 to 300 °C", "RPBE": "250 to 325 °C"}, "caveat": "Within rev-vdW-DF2's window, a long dose of the precursor by itself favours solid C. It might go on decomposing on that solid, which the model can't show, so a real window may end far lower.", "solids_within_a_cycle": "At 325 °C rev-vdW-DF2 favours solid C after NiCp(NO), by 1.11 eV an atom; and NiO after O2, by 0.39 eV an atom. The model keeps such atoms on top, for another dose to remove, so a real film may be less pure, or that solid.", "self-limited growth, without the window's other conditions": {"rev-vdW-DF2": "250 to 400 °C", "r²SCAN+rVV10": "225 to 400 °C", "optB88-vdW": "250 to 400 °C", "RPBE": "200 to 400 °C"}}}